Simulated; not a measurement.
{"formula": "Ni5V(PO4)6", "space_group": "R3", "property": "refractive index and optical absorption", "method": {"name": "r²SCAN+U by independent particles, moved to HSE06's gap, without excitons, local fields, phonons or spin–orbit coupling", "program": "dft", "known_error": "We have no test on magnets, and in our tests on 54 other crystals with direct gaps over 1.2 eV, it missed the refractive index measured below the gap by 3% on average."}, "notes": ["HSE06 can hold up moments and open a false gap in a compound that is really a metal, as many with one d electron or a mixed valence are.", "The onsets share the error of HSE06's gap. In our tests on 44 magnetic insulators of 3d metals, HSE06 missed the measured gap, mostly an edge of absorption, by 0.7 eV on average, and was usually too wide.", "The remaining notes are on the crystal's structure and ground state.", "In our tests on oxides of divalent Mn or Ni, the gap in r²SCAN with a U was mostly too narrow, by up to 1.8 eV.", "r²SCAN+U can choose the wrong magnetic order, or give one to a crystal that really has none."], "caution": "Some of these results are doubtful; see the notes after them.", "values": {"refractive_index_at_long_wavelengths": 2.66, "electronic_permittivity": 7.06, "refractive_index_at_589_nm": 1.86, "refractive_index_at_589_nm_by_polarisation": {"across c": 1.92, "along c": 1.76}, "birefringence_at_long_wavelengths": 0.246, "birefringence_at_589_nm": 0.16, "abbe_number": null, "onset_of_direct_absorption_at_1_per_μm_eV": 0.85, "onset_above_band_gap_eV": 0.0, "onset_of_direct_absorption_at_10_per_μm_eV": 1.07, "direct_absorption_at_589_nm_per_μm": 11, "efficiency_of_an_ideal_solar_cell_0.5_μm_thick_by_direct_absorption_percent": 26.5}, "structure": {"cell": {"a": 8.494, "c": 20.244}, "sites": [["Ni", "3a", 0, 0, 0], ["Ni", "3a", 0, 0, 0.1393], ["Ni", "3a", 0, 0, 0.2792], ["Ni", "3a", 0, 0, 0.5037], ["Ni", "3a", 0, 0, 0.6428], ["V", "3a", 0, 0, 0.7868], ["P", "9b", 0.0002, 0.7016, 0.3933], ["P", "9b", 0.0033, 0.2971, 0.893], ["O", "9b", 0.01, 0.8097, 0.4531], ["O", "9b", 0.0427, 0.1994, 0.5724], ["O", "9b", 0.0543, 0.2192, 0.9514], ["O", "9b", 0.1365, 0.6723, 0.997], ["O", "9b", 0.1582, 0.4805, 0.4981], ["O", "9b", 0.156, 0.4875, 0.8764], ["O", "9b", 0.1595, 0.668, 0.7343], ["O", "9b", 0.1762, 0.157, 0.7196]], "relaxed_in": "r²SCAN+U (U = 2.4 eV on Ni and 1 eV on V)", "starting_structure": "a calculated one from the Alexandria database"}, "ground_state": {"method": "r²SCAN+U", "program": "dft", "energy_above_hull_meV_per_atom": 120, "magnetic_order": "antiferromagnetic"}, "notes_on_the_results": {"notes": ["Every transition is moved up by 0.54 eV, which makes the least direct gap 0.85 eV, as in HSE06. That is also its band gap.", "The transition across r²SCAN+U's least direct gap is forbidden or nearly so: its Kane energy 2|p|²/m is under 0.01 eV. No transition at that point up to 3.0 eV higher has a mean Kane energy of 1 eV.", "The polarisations' onsets lie close together: their spread, from where one reaches 1 per μm to where all do, is 0.03 eV.", "Up to 8 eV, the mean ε₂, smoothed by 0.1 eV, has peaks of 12 at 1.2 eV, 3.6 at 2.9 eV, 1.5 at 5.2 eV and 1.5 at 6.6 eV.", "Light of 589 nm lies above the direct gap, so the index there is the real part of a complex one, which we haven't tested and which can change fast with the wavelength. The mean index rises by 0.3943 from 656 to 486 nm, for an Abbe number of 2.2, which doesn't count, since the crystal absorbs at or near those wavelengths.", "Sunlight (AM1.5G) offers 52.3 mA/cm² above the band gap of 0.85 eV, of which a film 500 nm thick on a mirror, with no reflection at its front, absorbs 50.9. With only the radiative loss of a perfect absorber with that gap, a film's efficiency would be 26.5%. That is as uncertain as the absorption near the edge.", "The shift exceeds the gap that it corrects, so the strength of the absorption near the edge is uncertain. Where that absorption is strong, the index is uncertain too, even at long wavelengths. In a magnet one shift for all transitions is crude, and those within an ion's own shell, which colour many such crystals, are missing."]}, "run_times": {"this_property": ["HSE06 single point with band energies, 3 runs (72 atoms, 4 k-points, spin-polarised): from 2.2 min to 2.6 min (both of those: bands at 4 k-points) on 32 vCPUs (AMD EPYC), summing to 7.0 min.", "PBEsol+U single point, 2 runs (72 atoms, 4 k-points, spin-polarised): 26 to 27 s each on 4 vCPUs (AMD EPYC).", "PBEsol+U search for the lowest filling of the orbitals (72 atoms, 4 k-points, spin-polarised, light settings): 4.3 min on 4 vCPUs (AMD EPYC).", "r²SCAN+U single point with independent-particle optics (72 atoms, 49 k-points, 528 bands, k·p interpolation between the k-points, spin-polarised): 4.8 min on 16 vCPUs (AMD EPYC).", "r²SCAN+U single point with independent-particle optics (72 atoms, 49 k-points, 1 k-point for the optics, 140 empty bands, spin-polarised): 3.6 min on 16 vCPUs (AMD EPYC).", "Together these used 6.4 vCPU-hours."]}}